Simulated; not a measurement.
{"formula": "Ca2Pt2Al", "space_group": "Immm", "property": "relaxed structure and formation energy", "method": {"name": "r²SCAN", "program": "our DFT code", "known_error": "On alloys and other crystals with few anions or none in our tests, it missed measured formation enthalpies by 0.05 eV per atom and volumes by 1.5% on average. Its competing phases and elements may have used any of our builds. Put on one zero, their energies agreed within 0.13 meV per atom in nine of ten, but about one magnetic run in fifty ended in another state."}, "notes": ["A learned potential took the relaxation's first steps, and DFT finished it. No distortion of lower symmetry was looked for, except any that an order of spins or orbitals brings, so the crystal may be unstable against one.", "The values with spin–orbit coupling rest on a further run, with no atom moved. All the others leave it out. In our tests on six compounds, our DFT code and VASP differed by 0.01 eV per atom on average in the coupling's effect on the formation energy.", "The hull is built from a list of measured and predicted phases of these elements, in the same method. Most of those were relaxed by a learned potential and then loosely by DFT, which in a few left the potential's cell as it was.", "In our tests the cohesive energies of 22 transition metals missed by 0.4 eV per atom on average, and a compound carries its elements' errors in proportion.", "The states at the Fermi level are averaged over about 0.1 eV.", "The formation energy is relative to fcc Ca, fcc Pt and fcc Al."], "structure": {"cell": {"a": 4.122, "b": 5.708, "c": 9.025}, "sites": [["Ca", "4i", 0, 0, 0.3045], ["Pt", "4g", 0, 0.2527, 0], ["Al", "2b", 0, 0.5, 0.5]], "relaxed_in": "r²SCAN", "before_relaxation": {"source": "a calculated one from the Alexandria database", "space_group": "Immm", "cell": {"a": 4.133, "b": 5.736, "c": 9.109}, "sites": [["Ca", "4i", 0, 0, 0.3037], ["Pt", "4g", 0, 0.2532, 0], ["Al", "2b", 0, 0.5, 0.5]]}}, "values": {"formation_energy_eV_per_atom": -1.067, "energy_above_hull_meV_per_atom": 18, "cohesive_energy_eV_per_atom": 4.89, "band_gap_eV": 0.0, "states_at_fermi_level_per_eV_per_atom": 0.38, "unenhanced_sommerfeld_coefficient_mJ_per_K2_per_mol_of_atoms": 0.9, "density_g_per_cm3": 7.78, "volume_Å3_per_atom": 21.23, "magnetic_order": "none", "formation_energy_with_spin_orbit_eV_per_atom": -1.043, "band_gap_with_spin_orbit_eV": 0.0, "states_at_fermi_level_with_spin_orbit_per_eV_per_atom": 0.36, "dimensions_of_bonding": 3, "is_polar": false, "nearest_neighbours_Å": {"Pt–Al": 2.52, "Ca–Pt": 3.06}, "neighbours": {"Ca": "6 Pt (4 at 3.06 and 2 at 3.10 Å), 4 Al (2 at 3.36 and 2 at 3.43 Å) and 5 Ca (1 at 3.53 and 4 at 3.65 Å)", "Pt": "2 Al at 2.52 Å (110° apart), 2 Pt at 2.82 and 2.88 Å and 6 Ca (4 at 3.06 and 2 at 3.10 Å)", "Al": "4 Pt at 2.52 Å and 8 Ca (4 at 3.36 and 4 at 3.43 Å) [icosahedron]"}, "lowest_mixture_of_other_formulas": [{"formula": "Ca3Pt3Al", "space_group": "Cmcm", "share_of_atoms": 0.7, "formation_energy_eV_per_atom": -1.03, "structure_is_from": "Alexandria"}, {"formula": "CaPtAl", "space_group": "Pnma", "share_of_atoms": 0.3, "formation_energy_eV_per_atom": -1.034, "structure_is_from": "the Materials Project"}], "energy_above_that_mixture_meV_per_atom": -36}, "notes_on_the_results": {"notes": ["The crystal lies 18 meV per atom above another structure of this formula, one from the Materials Project in space group C2/c. That structure has a formation energy of −1.086 eV per atom and 21.3 Å³ per atom, and is listed with 10 atoms in its primitive cell. On its own mesh of k-points, that structure's gap is zero in r²SCAN. The Materials Project or the COD lists a sample in that space group.", "No lower state came from starting with parallel spins."]}, "run_times": {"relaxation_and_ground_state": ["The learned potential PET-MAD, first guess at the structure, which DFT may not use (5 atoms): 11 s on 4 vCPUs (AMD EPYC).", "Our DFT code, r²SCAN single point, 5 runs (5 atoms): from 7 s (96 k-points, spin-polarised) to 20 s (300 k-points, spin-polarised, light settings) on 4 vCPUs (Intel Xeon), summing to 70 s.", "Our DFT code, r²SCAN relaxation (5 atoms, 432 k-points, 5 steps): 18 s on 4 vCPUs (Intel Xeon).", "Our DFT code, r²SCAN single point with band energies (5 atoms, 480 k-points, bands at 313 k-points): 12 s on 4 vCPUs (Intel Xeon).", "Our DFT code, r²SCAN single point with density of states (5 atoms, 245 k-points, 1,960-point k-mesh for the density of states): 9 s on 4 vCPUs (Intel Xeon).", "Our DFT code, r²SCAN+SOC single point with density of states (5 atoms, 245 k-points, 1,960-point k-mesh for the density of states): 23 s on 16 vCPUs (Intel Xeon).", "Together these used 14 vCPU-minutes."]}}